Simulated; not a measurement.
{"formula": "Al5Sb3Te3", "space_group": "Pmm2", "property": "phonon spectrum", "method": {"name": "harmonic phonons by finite displacements in r²SCAN+rVV10", "program": "The DFT code for the forces and phonopy 4.13 for the dynamical matrices, with our own scripts for the force constants, their interpolation and the sums", "known_error": "In our tests of r²SCAN on insulators without moments, the highest optical frequency at Γ, without any longitudinal shift, was typically 1.3% from the measured one (91 crystals) and the entropy at 298 K 1.2% (62), with nine in ten within about 6 and 4%, but one soft polar mode was 30% too low. Those tests had phonopy's usual interpolation, and not this one, which hasn't been tested against measurement. It's least sure for the softest sound waves, which it can make too stiff or too soft, and so for the displacements, above all in layers, chains or molecules."}, "notes": ["The force constants are from frozen waves at 8 distinct wavevectors, on a superlattice that is at least 8 Å across.", "The LO–TO splitting is from Born charges and ε∞ found by perturbation theory with r²SCAN.", "The optical frequencies at Γ are without the shift of the longitudinal modes.", "On a superlattice under 10 Å across the displacements may be off by 5% or more, since it has few of the long waves on which they rest.", "The sums over the modes are given whether or not the crystal survives to each temperature, and leave out anharmonicity and thermal expansion.", "An instability between the calculated wavevectors could be missed, as could a weak one to a uniform strain.", "The Debye temperature is that of a Debye spectrum with the same mean frequency, and can lie far from the usual one, which rests on the sound waves.", "Wavevectors q are in the reciprocal axes of the conventional cell.", "The values leave out spin–orbit coupling.", "The remaining notes are on the crystal's structure and ground state.", "Without spin–orbit coupling, a narrow gap in r²SCAN+rVV10 of a compound of Sb, Te, Hg or Tl can be too wide as well as too narrow."], "values": {"has_imaginary_modes": false, "highest_frequency_cm-1": 367, "optical_frequencies_at_gamma_cm-1": [37, 40, 52, 59, 69, 71, 71, 71, 80, 98, 104, 106, 126, 144, 153, 241, 244, 293, 298, 302, 303, 310, 311, 315, 318, 325, 326, 332, 343, 362], "highest_longitudinal_frequency_at_gamma_cm-1": 365, "frequencies_at_zone_boundary_cm-1": {"q = (0, 1/2, 0)": [17, 26, 27, 39, 43, 45, 60, 61, 69, 70, 77, 85, 93, 95, 105, 131, 144, 151, 241, 244, 295, 295, 302, 305, 310, 314, 318, 320, 324, 330, 343, 353, 355], "q = (0, 1/2, 1/2)": [34, 45, 49, 51, 51, 56, 57, 58, 59, 62, 67, 73, 86, 114, 118, 122, 147, 149, 240, 246, 303, 304, 305, 308, 309, 311, 313, 318, 332, 334, 338, 345, 363], "q = (0, 0, 1/2)": [34, 46, 49, 50, 51, 51, 55, 58, 60, 62, 65, 67, 84, 114, 125, 132, 144, 145, 240, 246, 301, 302, 306, 308, 309, 311, 313, 323, 330, 336, 338, 342, 367], "q = (1/2, 0, 1/2)": [47, 47, 49, 52, 69, 73, 75, 80, 82, 94, 95, 96, 96, 134, 134, 143, 148, 148, 270, 271, 283, 295, 296, 307, 308, 311, 313, 314, 315, 317, 323, 326, 342], "q = (1/2, 1/2, 1/2)": [56, 57, 57, 60, 60, 72, 75, 77, 82, 90, 92, 94, 96, 134, 135, 144, 146, 146, 270, 271, 287, 294, 299, 304, 304, 311, 313, 313, 315, 317, 320, 326, 338], "q = (1/2, 0, 0)": [58, 59, 63, 66, 67, 69, 74, 76, 82, 83, 85, 88, 93, 126, 133, 134, 149, 149, 262, 266, 284, 291, 297, 300, 304, 305, 310, 311, 323, 324, 343, 345, 346], "q = (1/2, 1/2, 0)": [60, 67, 67, 69, 69, 71, 73, 74, 76, 85, 85, 88, 92, 125, 129, 131, 151, 151, 262, 266, 285, 293, 298, 301, 304, 304, 306, 308, 321, 326, 332, 345, 354]}, "dispersion_cm-1": {"(ζ, 0, 0)": {"ζ = 0": [0, 0, 0, 37, 40, 52, 59, 69, 71, 71, 71, 80, 98, 104, 105, 126, 144, 153, 244, 254, 293, 298, 302, 303, 310, 311, 315, 325, 326, 332, 335, 343, 362], "ζ = 1/4*": [34, 46, 51, 53, 63, 64, 65, 68, 74, 88, 92, 94, 97, 101, 120, 133, 144, 146, 257, 259, 291, 295, 302, 305, 308, 309, 318, 318, 320, 324, 337, 339, 351], "ζ = 1/2": [58, 59, 63, 66, 67, 69, 74, 76, 82, 83, 85, 88, 93, 126, 133, 134, 149, 149, 262, 266, 284, 291, 297, 300, 304, 305, 310, 311, 323, 324, 343, 345, 346]}, "(0, ζ, 0)": {"ζ = 0": [0, 0, 0, 37, 40, 52, 59, 69, 71, 71, 71, 80, 98, 104, 106, 126, 144, 153, 241, 244, 293, 298, 302, 303, 310, 315, 317, 318, 326, 332, 340, 350, 362], "ζ = 1/4*": [11, 16, 28, 32, 42, 47, 60, 68, 69, 70, 76, 80, 96, 101, 105, 129, 144, 152, 241, 244, 293, 297, 302, 304, 310, 315, 318, 318, 326, 330, 342, 351, 359], "ζ = 1/2": [17, 26, 27, 39, 43, 45, 60, 61, 69, 70, 77, 85, 93, 95, 105, 131, 144, 151, 241, 244, 295, 295, 302, 305, 310, 314, 318, 320, 324, 330, 343, 353, 355]}, "(0, 0, ζ)": {"ζ = 0": [0, 0, 0, 37, 40, 52, 59, 69, 71, 71, 71, 80, 98, 104, 105, 126, 144, 153, 241, 244, 293, 302, 302, 303, 310, 311, 318, 323, 325, 332, 335, 343, 365], "ζ = 1/4*": [30, 30, 38, 42, 47, 48, 54, 55, 66, 67, 68, 84, 85, 104, 123, 135, 144, 145, 241, 245, 296, 304, 305, 307, 311, 311, 315, 322, 326, 333, 337, 342, 365], "ζ = 1/2": [34, 46, 49, 50, 51, 51, 55, 58, 60, 62, 65, 67, 84, 114, 125, 132, 144, 145, 240, 246, 301, 302, 306, 308, 309, 311, 313, 323, 330, 336, 338, 342, 367]}}, "density_of_states": {"bin_width_cm-1": 20, "percent_of_modes": [0, 3, 11, 15, 9, 3, 6, 6, 0, 0, 0, 0, 3, 3, 6, 19, 11, 4, 0]}, "mean_frequency_cm-1": 187, "mean_frequency_by_element_cm-1": {"Al": 280, "Sb": 122, "Te": 97}, "debye_temperature_of_the_mean_frequency_K": 358, "widest_gap_cm-1": 87, "branch_groups": [{"branches": 18, "range_cm-1": [0, 153], "kinetic_energy_percent": {"Te": 46, "Sb": 43, "Al": 11}}, {"branches": 2, "range_cm-1": [240, 271], "kinetic_energy_percent": {"Al": 85, "Te": 13}}, {"branches": 13, "range_cm-1": [283, 367], "kinetic_energy_percent": {"Al": 88}}], "zero_point_energy_meV_per_atom": 34.7, "vibrational_free_energy_meV_per_atom": {"50 K": 34, "100 K": 29, "200 K": 8, "298 K": -23, "600 K": -161, "1000 K": -402}, "vibrational_entropy_J_per_K_mol_atoms": {"50 K": 5.7, "100 K": 13.7, "200 K": 26.1, "298 K": 34.8, "600 K": 51.4, "1000 K": 64.0}, "isochoric_heat_capacity_J_per_K_mol_atoms": {"50 K": 8.7, "100 K": 14.6, "200 K": 20.8, "298 K": 22.8, "600 K": 24.4, "1000 K": 24.7}, "isochoric_specific_heat_at_298_K_J_per_g_K": 0.284, "mean_on_site_force_constant_N_per_m": {"Al": 135, "Sb": 152, "Te": 104}, "rms_displacement_along_one_axis_at_298_K_Å": {"Al": 0.112, "Sb": 0.104, "Te": 0.117}, "rms_displacement_along_one_axis_at_0_K_Å": {"Al": 0.055, "Sb": 0.04, "Te": 0.043}, "rms_displacement_by_axis_at_298_K_Å": {"Al": {"a": 0.113, "b": 0.108, "c": 0.114}, "Sb": {"a": 0.104, "b": 0.102, "c": 0.105}, "Te": {"a": 0.128, "b": 0.109, "c": 0.113}}}, "structure": {"cell": {"a": 4.283, "b": 12.847, "c": 6.114}, "sites": [["Al", "1a", 0, 0, 0], ["Al", "2g", 0, 0.342, 0.0114], ["Al", "2h", 0.5, 0.1699, 0.5034], ["Sb", "1c", 0.5, 0, 0.2555], ["Sb", "2g", 0, 0.1724, 0.7588], ["Te", "1b", 0, 0.5, 0.757], ["Te", "2h", 0.5, 0.3457, 0.2786]], "relaxed_in": "r²SCAN+rVV10", "starting_structure": "a calculated one from the Alexandria database"}, "ground_state": {"method": "r²SCAN+rVV10", "program": "dft", "energy_above_hull_meV_per_atom": 7, "magnetic_order": "none"}, "notes_on_the_results": {"notes": ["For the interpolation, each force constant, apart from the dipoles' part, which is summed by Ewald's method, is shared among its pair's periodic images, with weights that fall as the seventh power of their distance, and the shares are then adjusted to meet Born and Huang's conditions of rotational invariance and zero stress. That leaves the modes at the superlattice's own wavevectors as they were calculated.", "The zone's boundary is listed only where a wave doubles the cell. The softest mode there has 56% of its kinetic energy on Sb, 26% on Te and 17% on Al, and moves the atoms mostly along a.", "The dispersion's lines are in the reciprocal axes of the conventional cell, and run from Γ up to the wave that doubles the primitive cell. A point with * is interpolated, which is least sure for the lowest branches, and can make a real mode imaginary, or an imaginary one real. At ζ = 0 the longitudinal modes have their shift for that direction. On a superlattice under 10 Å across, a low mode with * can be off by half or more, as one was in our test of HfVGe."]}, "run_times": {"this_property": ["r²SCAN+rVV10 single point (11 atoms, 96 k-points): 31 s on 4 vCPUs (AMD EPYC).", "r²SCAN+rVV10 single point, 91 runs: from 10 s (11 atoms, 96 k-points) to 34 s (22 atoms, 48 k-points) on 16 vCPUs (AMD EPYC), summing to 29 min.", "r²SCAN DFPT permittivity and Born charges with their ground state (11 atoms, 72 k-points, further k-points of its own for the field's response): 54 s on 16 vCPUs (AMD EPYC).", "phonopy, phonon spectrum and thermal properties from given force constants (11 atoms): 3 s on 4 vCPUs (AMD EPYC).", "phonopy, phonon spectrum and thermal properties from given force constants (11 atoms): 6 s on 1 vCPU (Intel Xeon).", "phonopy, phonon density of states from given force constants (11 atoms): 1 s on 1 vCPU (Intel Xeon).", "phonopy, phonon dispersion from given force constants (11 atoms): 1 s on 1 vCPU (Intel Xeon).", "Together these used 8.1 vCPU-hours."]}}